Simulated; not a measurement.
{"formula": "Sr2Cr3As2O2", "space_group": "I4/mmm", "property": "dilute substitutional solute", "of": {"solute": "Al"}, "method": {"name": "r²SCAN supercell, relaxed in a fixed cell and corrected for its strain", "program": "dft", "known_error": "In pure non-magnetic metals, plain r²SCAN missed 22 measured heats of solution by 0.13 eV on average and up to 0.5, 32 changes of volume by 0.6 Å³ and up to 3.8, with transition metals' the worst, and 18 bindings with a vacancy by 0.07 eV and up to 0.2, and all three heats at saturation were 0.3 to 0.7 eV too high; no compound was checked; no magnet was checked in this functional."}, "notes": ["An element's sites are numbered in the order in which the structure lists them.", "The remaining notes are on the crystal's structure and ground state.", "r²SCAN can give a metal moments that are too large, or that the real one lacks, and can choose the wrong order.", "r²SCAN's large moments on Cr made several metals' volumes over 5% too large in our tests."], "values": {"replaces": "Cr", "site": ["Cr", "2a", 0, 0, 0], "heat_of_solution_from_its_element_eV": -1.66, "chemical_potential_of_the_replaced_atom_for_that_heat_from_its_element_eV": -0.24, "heat_of_solution_at_saturation_eV": 0.59, "change_of_volume_Å3_per_solute_atom": -6.2}, "structure": {"cell": {"a": 4.043, "c": 18.728}, "sites": [["Sr", "4e", 0, 0, 0.4118], ["Cr", "2a", 0, 0, 0], ["Cr", "4d", 0, 0.5, 0.25], ["As", "4e", 0, 0, 0.1678], ["O", "4c", 0, 0.5, 0]], "relaxed_in": "r²SCAN", "starting_structure": "a calculated one from the Open Quantum Materials Database"}, "ground_state": {"method": "r²SCAN", "program": "dft", "energy_above_hull_meV_per_atom": 0, "magnetic_order": "antiferromagnetic"}, "notes_on_the_results": {"notes": ["One atom of Al took the place of one of Cr or Sr or As or O in an antiferromagnetic supercell of 90 atoms that repeats every 9.0 Å, and the atoms were relaxed in the fixed cell. Each of six unlike sites was calculated.", "Its heat of solution on Cr1 is −1.66 eV, counted from fcc Al (space group Fm-3m), so dissolving it gives off heat. That is for the growth of the host that favours the solute most, with a chemical potential, counted from the element at 0 K, of −0.24 eV for Cr, in equilibrium with solid SrCr₂O₄ from the Materials Project, solid CrAs from the Materials Project and solid SrAs from the Materials Project. The heat would be −0.50 eV on Cr2, 1.17 eV on Sr, 1.44 eV on As, 4.41 eV on O and 4.67 eV on O, in the growth that favours each. So those differences needn't be site preferences. The Al prefers the site of Cr1 to that of Sr by 2.83 eV where the host is grown poorest in Cr, the site of Cr1 to that of Sr by 2.58 eV where it is poorest in Sr, the site of Cr1 to that of As by 2.85 eV where it is poorest in As, and the site of Cr1 to that of Sr by 2.92 eV where it is poorest in O. At saturation the heat on Cr1 is 0.59 eV, with chemical potentials, counted from the elements at 0 K, of −2.00 eV for Al and 0.00 eV for Cr, in equilibrium with elemental Cr, solid SrCr₂As₂ from the Materials Project, solid Sr₄As₂O from the Materials Project and solid Sr₃Al₄O₉ (structure by analogy). That heat depends on how stable solid Sr₃Al₄O₉ really is, for which only a predicted structure was used. The higher the heat at saturation, the less dissolves.", "With the Al on Cr1, relaxing moves the nearest atoms: 4 O by 0.12 Å inwards. The Al stays on the site, and as nearest neighbours has 4 O at 1.90 Å. By the cell's stress and the host's bulk modulus, each atom of Al would shrink the crystal by 6.2 Å³, or 37% of a mean atom's volume. The Al itself has next to no moment. The cell has a net moment of 3.05 μB.", "On Cr2 the Al would change the volume by +4.6 Å³, and has 4 As at 2.50 Å and 4 Cr at 2.93 Å. On Sr it would change the volume by −2.9 Å³, ends 0.83 Å off the site, and has 4 O at 1.87 Å. On As it would change the volume by +2.9 Å³, and has 5 Cr at 2.56 to 2.92 Å. On O it would change the volume by +24.9 Å³, ends 1.36 Å off the site, and has 1 O at 1.82 Å.", "No site between the atoms was calculated. Each cell was relaxed again after the Al had been pushed 0.3 Å off its place, so that no symmetry could hold it. That lowered the cell's energy by 1.02 eV for the lone Al on O and 0.86 eV for the lone Al on O, and the results above are for those forms. A lower form may still have been missed. Zero-point motion and the entropy of vibrations are left out."]}, "run_times": {"this_property": ["Choice of a supercell: 1 s on 16 vCPUs (AMD EPYC).", "r²SCAN single point, 6 runs (spin-polarised): from 2.2 min (18 atoms, 600 k-points) to 12 min (90 atoms, 120 k-points) on 16 vCPUs (AMD EPYC), summing to 40 min.", "r²SCAN single point, 5 runs (90 atoms, 120 k-points, spin-polarised): 7.7 to 22 min each on 32 vCPUs, summing to 69 min.", "r²SCAN relaxation in a fixed cell, 20 runs (90 atoms, 12 k-points, spin-polarised): from 95 s (4 steps) to 6.5 min (10 steps) on 16 vCPUs (AMD EPYC), summing to 71 min.", "Together these used 66 vCPU-hours.", "Its runs, timed or not, include those on the perfect crystal, but not any shared ones behind its elements' energies and its competing phases."]}}